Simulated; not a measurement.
{"formula": "Mg3Bi2", "space_group": "P-3m1", "property": "point defect", "of": {"defect": "Mg vacancy", "site": ["Mg", "1a", 0, 0, 0]}, "method": {"name": "r²SCAN+rVV10 supercell at one k-point, searched from several starting structures in PBEsol, corrected for its size, and set against HSE06's band edges", "program": "VASP 6.6.1, with our DFT code for the band edges and the permittivity, and pydefect 0.10.1 for the correction"}, "notes": ["Charges from +2 to −2 were calculated, in a supercell of 50 atoms whose images lie 10.9 Å apart. There, at one mean-value k-point, away from Γ, VASP relaxed 15 defect structures with PBEsol, and then, with r²SCAN+rVV10, the best at each charge that the defect held. A relaxation stops, often at its first step in the second functional, once it is predicted to gain under 4 meV more in the first or 8 meV in the second, and that gain is counted. One that runs out of steps may have up to 50 meV left. The size correction (after Kumagai and Oba) uses a static permittivity of 27 to 31 by axis, from our DFT code's perturbation theory with r²SCAN. That functional gives this crystal a direct gap of only 0.47 eV, so the permittivity is a rough one, from a coarse k-mesh that avoids the points of high symmetry. Of two sites it is on the one that is lowest at a charge of −2, by 0.09 eV in PBEsol. Its other charges were started only there, and on another site its levels may differ.", "At a charge of 0 or above, the vacancy's holes can bond the anions around it in many ways. So further starting structures brought those anions together, or moved one towards the empty site. The most promising new structures, if any, were also relaxed in r²SCAN+rVV10, and count where it finds them clearly lower. A still lower one isn't ruled out.", "The remaining notes are on the crystal's structure and ground state.", "Without spin–orbit coupling, the gap in r²SCAN+rVV10 of a compound of Pb, Bi or Po can be far wider than the real one, as it is in PbTe and Bi₂Te₃.", "With spin–orbit coupling a gap in r²SCAN+rVV10 is usually too narrow, so it needn't be nearer the real one than the gap without."], "caution": "Some of these results are doubtful; see the notes after them.", "structure": {"cell": {"a": 4.647, "c": 7.373}, "sites": [["Mg", "1a", 0, 0, 0], ["Mg", "2d", "1/3", "2/3", 0.3711], ["Bi", "2d", "1/3", "2/3", 0.7773]], "relaxed_in": "r²SCAN+rVV10", "starting_structure": "a calculated one from the Materials Project"}, "values": {"host_band_gap_eV": 0.24, "stable_charges": [0, -1, -2], "transition_levels": [{"charges": "0/-1", "above_valence_band_eV": 0.0, "below_conduction_band_eV": 0.24, "kind": "shallow acceptor"}, {"charges": "-1/-2", "above_valence_band_eV": 0.01, "below_conduction_band_eV": 0.23, "kind": "shallow acceptor"}], "formation_energy_with_fermi_level_at_valence_band_top_eV": {"0": 0.67, "-1": 0.67, "-2": 0.68}, "formation_energy_with_fermi_level_in_mid_gap_eV": 0.44, "growth_for_these_energies": {"favours_the_defect": "most", "chemical_potentials_from_elements_at_0_K_eV": {"Mg": -0.52}, "in_equilibrium_with": ["elemental Bi"]}, "opposite_growth": {"chemical_potentials_from_elements_at_0_K_eV": {"Mg": 0.0}, "in_equilibrium_with": ["elemental Mg"], "adds_to_formation_energy_eV": 0.52}}, "ground_state": {"method": "r²SCAN+rVV10", "program": "our DFT code", "energy_above_hull_meV_per_atom": 0, "magnetic_order": "none"}, "notes_on_the_results": {"notes": ["Aligned by the mean electrostatic potential, HSE06's valence-band top lies 0.14 eV below r²SCAN+rVV10's, and its conduction-band bottom 0.08 eV below r²SCAN+rVV10's, whose gap is 0.19 eV with the supercell's settings. Spin–orbit coupling is left out, and may narrow that gap by up to about 1 eV. Unless it is said below, a deep level stays put while those edges move, so its depth changes by that edge's shift.", "The level (0/−1) is shallow: no deeper state of its hole was found by a search that began in PBEsol, and a hydrogen-like model with a calculated band mass of 0.2 free-electron masses binds it by under 0.01 eV. The level (−1/−2) is shallow: no deeper state of its hole was found by a search that began in PBEsol, and a hydrogen-like model with a calculated band mass of 0.2 free-electron masses binds it by roughly 0.013 eV.", "At a charge of −2, its 6 nearest Bi (at first 3.15 Å away) move about 0.1 Å outwards, and its 6 nearest Mg (at first 3.83 Å away) move about 0.1 Å inwards.", "With the Fermi level at the valence-band top, the formation energy is 2.23 eV at a charge of +2. By these runs that charge is never stable, and in a larger cell the defect may not keep it.", "The remaining notes are on the crystal's structure and ground state.", "Spin–orbit coupling takes the ground state's density of states at the Fermi level from 0.00 to 0.03 per eV per atom."], "on_the_method": {"known_error": "This sort of defect wasn't checked systematically, but donors' levels deeper than 0.1 eV were 0.4 eV from measured ones on average, and anion vacancies' 0.6 eV; formation energies were 0.5 eV off for Schottky and Frenkel pairs, nearly all in halides, and a like calculation of neutral oxygen vacancies was 0.8 eV off."}}, "run_times": {"this_property": ["Our DFT code, r²SCAN single point, 2 runs (5 atoms): 4 s (75 k-points) and 11 s (320 k-points) on 4 vCPUs (Intel Xeon).", "Our DFT code, r²SCAN single point with band energies, 4 runs (5 atoms, 240 k-points): from 4 s (bands at 4 k-points) to 10 s (bands at 118 k-points) on 4 vCPUs, summing to 24 s.", "Our DFT code, HSE06 single point with band energies, 4 runs (5 atoms, 144 k-points): from 16 s (bands at 2 k-points) to 49 s (bands at 4 k-points) on 16 vCPUs, summing to 2.3 min.", "Our DFT code, r²SCAN single point with band energies (5 atoms, 196 k-points, bands at 4 k-points): 6 s on 4 vCPUs (Intel Xeon).", "Our DFT code, r²SCAN DFPT permittivity and Born charges with their ground state (5 atoms, 75 k-points): 2.3 min on 4 vCPUs (Intel Xeon).", "Our DFT code, r²SCAN DFPT Γ-point phonons with their ground state (5 atoms, 75 k-points): 4.1 min on 4 vCPUs (Intel Xeon).", "pydefect, finite-size charge corrections, 10 runs: 2 s each on 4 vCPUs (AMD EPYC), summing to 20 s.", "Its runs, timed or not, include those on the perfect crystal, and any on an element, but not those behind its hull of competing phases."]}}